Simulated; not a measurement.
{"property": "hyperfine couplings of a paramagnetic defect, as ESR and ENDOR would see them", "host": "3C-SiC", "formula": "SiC", "defect": "B on a site of Si next to C on a site of Si", "symbol": "B_Si–C_Si", "charge": 0, "spin_S": "1/2", "method": "Every coupling is calculated by DFT, and not measured, in the plane-wave PAW program VASP 6.6.1 (a patched build), with the tensors as in Szász, Hornos, Marsman and Gali (Phys. Rev. B 88, 075202). Each is under its method's name: the screened hybrid HSE06; DD-PBE0, an unscreened hybrid with a share of 1/ε∞ = 0.153 of exact exchange (with ε∞ from r²SCAN in our DFT code); the meta-GGA r²SCAN; or the GGA PBEsol. With less exact exchange a trapped carrier tends to spread further. The cell has 216 sites, on r²SCAN's lattice from our DFT code, with the Γ point alone, a cutoff of 400 eV and the PAW files B, C and Si_GW. The starting structure and the spin came from an earlier search over sites, shapes and spins, in r²SCAN and HSE06 in our DFT code. HSE06 relaxed it at that spin, aiming at forces under 0.05 eV/Å. Each method was then made self-consistent at that one structure and spin, from HSE06's orbitals. The contact term includes VASP's perturbative term for the core's polarisation at B and C, which VASP finds with a GGA's potential in every method. It leaves out the frozen core's polarisation at Si. The calculation is scalar-relativistic, with no spin–orbit coupling, and so has no g shift and no orbital term. It has no vibrations either. Nuclear spins, moments and abundances are from EasySpin's table, after Stone (IAEA INDC(NDS)-0658 and 0650).", "lab_check": "For nuclei other than transition-metal guests' own, the method passed its check against 73 measured couplings of 45 centres: HSE06's median error in a coupling's size was 7%, with 65 within 30%. DD-PBE0's was 7%, r²SCAN's 10% and PBEsol's 19%. HSE06's median error in 16 measured quadrupole couplings' sizes was 8%, and 58 of 71 centres had the point group of their source's model. Signs weren't checked, and many of the measured values were read from abstracts or from others' tables. Another 8 measured centres have no finished calculation.", "known_error": "In tests in HSE06 on a few centres, the largest coupling of the atom with the most spin changed by up to 7% in a cell twice as large (5 centres, in SiC, AlN, Si₃N₄ and HfO₂), by up to 3% with a higher cutoff and finer grids (9 centres), and by under 1% when relaxed further (10). In the first two of those tests, weaker couplings changed by up to 11% and 6%. All of those were at the Γ point. For five more centres in smaller cells of InGaZnO₄, In₂O₃ and ZnO, three of them at a mean-value point, the higher cutoff and finer grids changed none by over 4%. In narrower gaps the spin reaches further, and the errors are larger: for Se⁺ in Si, in PBEsol, 512 sites on a mesh changed the nearest Si's coupling by about 20%, and a weaker one by over a factor of two. Each PAW file was tested on a few small radicals or free ions, against all-electron X2C in PySCF in the same functional, with the coupling's operator by our own code. Each isotope below has VASP's error in a for the worst test with s-like spin, and for the worst with pure p or d spin, whose a comes from polarisation alone, where there was such a test. Those errors are percentages of the all-electron HSE06 value, and a positive one lies on the side away from zero. With p or d spin, much of r²SCAN's and PBEsol's difference from HSE06 in a is this error in the core's treatment, so b and the atoms' spins compare the functionals more fairly. The field gradients weren't tested in that way. Quadrupole couplings of B, Zn, Ga, Ge and In may be somewhat off. Searching 61 defects again, with three times the random moves, found a lower state at 7 of their 183 stable charges (4%).", "definitions": "Couplings are for H = S·A·I, with the state's whole spin S, and include the sign of the isotope's magnetic moment. The isotropic part a is the contact term. The axial part b is half of the dipolar principal value of largest size, so an axial tensor has a + 2b along its axis and a − b across it. At g = 2, 28.0 MHz splits a line by 1 mT. Vzz is the electric field gradient's principal value of largest size, and η is |Vxx − Vyy|/|Vzz|. In the methods other than HSE06, b and Vzz are from the principal values whose axes lie nearest to HSE06's. An atom's spin is the net spin, in electrons, of all the space that is nearer to it than to any other atom, so a vacancy's is shared among its neighbours. The parts by angular momentum are those within its PAW sphere, which misses much of a diffuse orbital and can take in some of a neighbour's. Places are in Å from the defect's middle. They and the axes are in the Cartesian frame of the primitive cell below. A small v is a vacancy.", "notes": ["No mesh was run in this host to show the one k-point's error. In most centres in 4H-SiC a mesh moves some shell's coupling by over a tenth in PBEsol, so some here are probably as rough."], "structure_in_HSE06": {"in_words": "One B lies 0.40 Å from a 4-fold site of Si, with 3 C at 1.64 Å. One C lies on a 4-fold site of Si, with 4 C at 1.57 to 1.68 Å. Those two atoms are 3.46 Å apart.", "atoms_as_element_x_y_z_spin": ["B -1.22 0.12 1.22 0.03", "C 1.22 -0.12 -1.22 -0.01", "C 0.39 -1.16 -0.39 0.67", "C -2.01 -1.09 2.01 0.02", "C -0.01 0.90 2.01 0.03", "C -2.01 0.90 0.01 0.03", "C 2.16 0.85 -0.24 0.01", "C 0.24 0.85 -2.16 0.01", "C 2.19 -1.08 -2.19 0.05"]}, "spin_on_all_atoms_by_element": {"HSE06": {"B": 0.03, "C": 0.92, "Si": 0.06}, "DD-PBE0": {"B": 0.03, "C": 0.91, "Si": 0.06}, "r²SCAN": {"B": 0.02, "C": 0.93, "Si": 0.05}, "PBEsol": {"B": 0.03, "C": 0.89, "Si": 0.08}}, "isotopes": {"¹³C": {"I": "1/2", "γ/2π_MHz/T": 10.708, "natural_abundance_percent": 1.07, "tests_on_radicals": {"with s-like spin": {"all_electron_a_in_HSE06_MHz": 288, "VASP's_error_percent": {"HSE06": 1, "r²SCAN": 9, "PBEsol": 5}}, "with pure p spin": {"all_electron_a_in_HSE06_MHz": 83.2, "VASP's_error_percent": {"HSE06": 5, "r²SCAN": 40, "PBEsol": 19}}, "VASP's_error_in_b_in_HSE06_percent": 3}}, "¹¹B": {"I": "3/2", "γ/2π_MHz/T": 13.663, "Q_barn": 0.04059, "natural_abundance_percent": 80.1, "tests_on_radicals": {"with s-like spin": {"all_electron_a_in_HSE06_MHz": 375, "VASP's_error_percent": {"HSE06": 1, "r²SCAN": 2, "PBEsol": 4}}, "with pure p spin": {"all_electron_a_in_HSE06_MHz": -22.0, "VASP's_error_percent": {"HSE06": 99, "r²SCAN": -81, "PBEsol": 5}}, "VASP's_error_in_b_in_HSE06_percent": 2}}, "²⁹Si": {"I": "1/2", "γ/2π_MHz/T": -8.465, "natural_abundance_percent": 4.6832, "tests_on_radicals": {"with s-like spin": {"all_electron_a_in_HSE06_MHz": -416, "VASP's_error_percent": {"HSE06": 1, "r²SCAN": -5, "PBEsol": 2}}, "with pure p spin": {"all_electron_a_in_HSE06_MHz": -145, "VASP's_error_percent": {"HSE06": 3, "r²SCAN": -15, "PBEsol": 8}}, "VASP's_error_in_b_in_HSE06_percent": -1}}}, "about_the_shells": "No symmetry was imposed on the runs. The approximate point group has those of the crystal's operations that keep the nearby atoms within 0.07 Å (0.2 Å in a flexible network, if its bonds match), and the main spins and their couplings within 15%, in HSE06 or on a mesh if one was run. Spins and tensors are averaged over it, since the supercell and its k-point often have less symmetry than the defect. Where they split like nuclei by more than that, the group found is too low. A shell is the nuclei of one element that lie about as far from the defect's middle and whose principal values match within about 5% of the largest, by symmetry or by chance. Its values are their mean, and its place, neighbours and axis are those of one of them. Only the defect's own atoms, those with the most spin and the most strongly coupled are given, and none that lies nearly as close to the defect's image in the next cell. The values are for one frozen structure, whose spin can be gathered on fewer atoms than ESR finds. A real centre that hops or tunnels between like distortions shows their average, and one on another of the host's sites may differ.", "approximate_point_group": "Cs", "shells": [{"nucleus": "¹³C", "count": 1, "role": "the defect's own", "place_Å": "1.22 -0.12 -1.22", "from_the_nearest_atom_with_the_most_spin_Å": 1.57, "neighbours": "4 C at 1.57 to 1.68 Å", "spin_on_each_atom": {"HSE06": -0.009, "DD-PBE0": -0.006, "r²SCAN": -0.012, "PBEsol": 0.001}, "spin_in_its_sphere_in_HSE06": {"s": -0.004, "p": -0.015}, "isotropic_a_MHz": {"DD-PBE0": -21.2, "r²SCAN": -21.5}, "core's_part_of_a_in_HSE06_MHz": 2.71, "axial_b_MHz": {"HSE06": 0.69, "DD-PBE0": 0.73, "r²SCAN": 0.66, "PBEsol": 0.86}, "principal_values_in_HSE06_MHz": [-24.9, -24.1, -22.4], "axis_of_b_in_HSE06": "-0.65 -0.39 0.65"}, {"nucleus": "¹¹B", "count": 1, "role": "the defect's own", "place_Å": "-1.22 0.12 1.22", "from_the_nearest_atom_with_the_most_spin_Å": 2.61, "neighbours": "3 C at 1.64 Å", "spin_on_each_atom": {"HSE06": 0.029, "DD-PBE0": 0.029, "r²SCAN": 0.022, "PBEsol": 0.03}, "spin_in_its_sphere_in_HSE06": {"p": 0.003}, "isotropic_a_MHz": {"DD-PBE0": 2.0, "r²SCAN": 0.57}, "core's_part_of_a_in_HSE06_MHz": -0.23, "axial_b_MHz": {"HSE06": 1.79, "DD-PBE0": 1.78, "r²SCAN": 1.49, "PBEsol": 1.75}, "principal_values_in_HSE06_MHz": [4.64, -0.76, -0.71], "axis_of_b_in_HSE06": "-0.56 0.61 0.56", "quadrupole_coupling_eQVzz/h_MHz": {"HSE06": 4.06, "DD-PBE0": 3.96, "r²SCAN": 3.98, "PBEsol": 3.65}, "η_in_HSE06": 0.01}, {"nucleus": "¹³C", "count": 1, "role": "the one with the most spin in HSE06", "place_Å": "0.39 -1.16 -0.39", "neighbours": "1 C at 1.57 Å and 2 Si at 1.91 Å", "spin_on_each_atom": {"HSE06": 0.667, "DD-PBE0": 0.642, "r²SCAN": 0.66, "PBEsol": 0.562}, "spin_in_its_sphere_in_HSE06": {"s": 0.026, "p": 0.341}, "isotropic_a_MHz": {"DD-PBE0": 89.0, "r²SCAN": 152}, "core's_part_of_a_in_HSE06_MHz": -70.7, "axial_b_MHz": {"HSE06": 60.7, "DD-PBE0": 59.3, "r²SCAN": 62.1, "PBEsol": 51.6}, "principal_values_in_HSE06_MHz": [220, 39.0, 37.4], "axis_of_b_in_HSE06": "-0.54 0.64 0.54"}, {"nucleus": "¹³C", "count": 1, "place_Å": "2.19 -1.08 -2.19", "from_the_nearest_atom_with_the_most_spin_Å": 2.55, "neighbours": "1 C at 1.68 Å and 3 Si at 1.92 to 1.93 Å", "spin_on_each_atom": {"HSE06": 0.052, "DD-PBE0": 0.052, "r²SCAN": 0.054, "PBEsol": 0.054}, "spin_in_its_sphere_in_HSE06": {"s": 0.007, "p": 0.028}, "isotropic_a_MHz": {"DD-PBE0": 43.0, "r²SCAN": 49.3}, "core's_part_of_a_in_HSE06_MHz": -4.85, "axial_b_MHz": {"HSE06": 5.45, "DD-PBE0": 5.53, "PBEsol": 5.61}, "principal_values_in_HSE06_MHz": [55.5, 39.2, 39.2], "axis_of_b_in_HSE06": "0.68 -0.29 -0.68"}, {"nucleus": "²⁹Si", "count": 2, "place_Å": "1.23 -2.24 0.94", "from_the_nearest_atom_with_the_most_spin_Å": 1.91, "neighbours": "4 C at 1.87 to 1.91 Å", "spin_on_each_atom": {"HSE06": 0.008, "DD-PBE0": 0.009, "r²SCAN": 0.004, "PBEsol": 0.011}, "spin_in_its_sphere_in_HSE06": {"s": -0.003, "p": -0.008, "d": 0.01}, "isotropic_a_MHz": {"DD-PBE0": 27.7}, "axial_b_MHz": {"HSE06": 0.87, "DD-PBE0": 0.71, "r²SCAN": 0.77, "PBEsol": 0.31}, "principal_values_in_HSE06_MHz": [32.2, 29.7, 29.5], "axis_of_b_in_HSE06": "-0.64 0.75 0.17"}, {"nucleus": "¹³C", "count": 2, "place_Å": "2.29 -3.38 -0.11", "from_the_nearest_atom_with_the_most_spin_Å": 2.94, "neighbours": "4 Si at 1.88 to 1.89 Å", "spin_on_each_atom": {"HSE06": 0.036, "DD-PBE0": 0.038, "r²SCAN": 0.038, "PBEsol": 0.041}, "spin_in_its_sphere_in_HSE06": {"s": 0.003, "p": 0.021}, "isotropic_a_MHz": {"DD-PBE0": 13.6, "r²SCAN": 16.7}, "core's_part_of_a_in_HSE06_MHz": -4.03, "axial_b_MHz": {"HSE06": 4.02, "DD-PBE0": 4.15, "r²SCAN": 4.29, "PBEsol": 4.44}, "principal_values_in_HSE06_MHz": [22.6, 10.5], "axis_of_b_in_HSE06": "0.68 -0.67 -0.29"}, {"nucleus": "²⁹Si", "count": 1, "place_Å": "3.35 -0.09 -3.35", "from_the_nearest_atom_with_the_most_spin_Å": 4.32, "neighbours": "4 C at 1.88 to 1.92 Å", "spin_on_each_atom": {"HSE06": 0.01, "DD-PBE0": 0.01, "r²SCAN": 0.01, "PBEsol": 0.01}, "spin_in_its_sphere_in_HSE06": {"s": 0.001, "p": 0.005, "d": 0.001}, "isotropic_a_MHz": {"DD-PBE0": -11.3, "r²SCAN": -12.4}, "axial_b_MHz": {"HSE06": -1.9, "DD-PBE0": -1.93, "r²SCAN": -1.97, "PBEsol": -1.93}, "principal_values_in_HSE06_MHz": [-15.2, -9.63, -9.38], "axis_of_b_in_HSE06": "0.55 0.63 -0.55"}, {"nucleus": "¹³C", "count": 2, "place_Å": "-0.01 0.90 2.01", "from_the_nearest_atom_with_the_most_spin_Å": 3.18, "neighbours": "1 B at 1.64 Å and 3 Si at 1.90 to 1.91 Å", "spin_on_each_atom": {"HSE06": 0.025, "DD-PBE0": 0.026, "r²SCAN": 0.026, "PBEsol": 0.03}, "spin_in_its_sphere_in_HSE06": {"s": 0.002, "p": 0.014}, "isotropic_a_MHz": {"DD-PBE0": 8.31, "r²SCAN": 11.2}, "core's_part_of_a_in_HSE06_MHz": -2.75, "axial_b_MHz": {"HSE06": 2.92, "DD-PBE0": 3.03, "r²SCAN": 3.16, "PBEsol": 3.3}, "principal_values_in_HSE06_MHz": [14.7, 6.01, 5.8], "axis_of_b_in_HSE06": "-0.22 0.68 0.69"}], "agreement_between_methods": {"about": "Each is against HSE06. The overlap is 1 − Σ|s − s′|/Σ(|s| + |s′|) over all atoms, and is 1 where their spins are the same. The counts and the mean are over the shells above that have a principal value of 5 MHz or more in HSE06, and the mean is of the changes' sizes, in the principal value whose axis lies nearest to that of HSE06's largest.", "DD-PBE0": {"overlap_of_the_atoms'_spins": 0.98, "shells_with_the_same_sign_of_a": "7 of 7", "same_strongest_shell": true, "mean_change_in_the_largest_principal_value_percent": 5}, "r²SCAN": {"overlap_of_the_atoms'_spins": 0.97, "shells_with_the_same_sign_of_a": "7 of 7", "same_strongest_shell": true, "mean_change_in_the_largest_principal_value_percent": 12}, "PBEsol": {"overlap_of_the_atoms'_spins": 0.9, "shells_with_the_same_sign_of_a": "7 of 7", "same_strongest_shell": true, "mean_change_in_the_largest_principal_value_percent": 15}}, "host_crystal": {"space_group": "F-43m", "primitive_cell_Å": ["2.1783 -2.1783 0.0000", "-2.1783 0.0000 -2.1783", "2.1783 2.1783 0.0000"], "supercell_matrix": [[-3, 0, 3], [-3, 0, -3], [-3, -6, -3]], "nearest_image_Å": 13.1}, "run_times": ["a rough start in PBEsol or PBEsol+U, an HSE06 relaxation, and the couplings in HSE06 and then in the three other methods, in VASP (216 atoms): 2,835 s on 16 vCPUs (AMD EPYC)."]}